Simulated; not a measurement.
{"formula": "Rb3InOS2", "space_group": "C2/m", "property": "band gap", "method": {"name": "HSE06, without phonons or spin–orbit coupling, but for the values that name the coupling", "program": "dft", "known_error": "In our tests on 150 semiconductors to which it gave 1 to 4 eV, HSE06 missed the measured gap by 0.3 eV on average, and was up to about 1 eV too narrow in ionic ones."}, "notes": ["Coordinates of k are in the reciprocal axes of the conventional cell."], "values": {"band_gap_eV": 3.12, "gap_type": "indirect", "valence_top_at": "zone-boundary point k = (0, 1, 0)", "conduction_bottom_at": "Γ", "least_direct_gap_eV": 3.19, "least_direct_gap_at": "Γ", "band_gap_with_spin_orbit_eV": 3.12}, "structure": {"cell": {"a": 8.636, "b": 13.712, "c": 7.038, "beta": 99.54}, "sites": [["Rb", "4g", 0, 0.1642, 0], ["Rb", "4h", 0, 0.2402, 0.5], ["Rb", "4i", 0.368, 0, 0.1802], ["In", "4i", 0.1621, 0, 0.6292], ["O", "4i", 0.0763, 0, 0.3293], ["S", "8j", 0.1958, 0.3574, 0.2282]], "relaxed_in": "r²SCAN+rVV10", "starting_structure": "a calculated one, made by putting other elements into a structure from the Materials Project or the Crystallography Open Database and relaxing it with the learned potential PET-OMat"}, "ground_state": {"method": "r²SCAN+rVV10", "program": "dft", "energy_above_hull_meV_per_atom": 28, "band_gap_eV": 2.45, "magnetic_order": "none"}, "notes_on_the_results": {"notes": ["Spin–orbit coupling doesn't change the gap in r²SCAN on this structure, and so is taken not to change HSE06's."]}, "run_times": {"this_property": ["HSE06 single point with band energies (14 atoms, 24 k-points, bands at 3 k-points): 21 s on 16 vCPUs (Intel Xeon).", "r²SCAN single point (14 atoms, 24 k-points): 12 s on 4 vCPUs (Intel Xeon).", "r²SCAN single point (14 atoms, 120 k-points): 14 s on 16 vCPUs (Intel Xeon).", "r²SCAN single point with band energies (14 atoms, 24 k-points, bands at 80 k-points): 8 s on 16 vCPUs (AMD EPYC).", "r²SCAN single point with band energies, 2 runs (14 atoms, 24 k-points): 7 s (bands at 11 k-points) and 8 s (bands at 21 k-points) on 4 vCPUs (AMD EPYC).", "r²SCAN+SOC single point with band energies (14 atoms, 24 k-points, with a search for the band edges over many further k-points): 10 s on 16 vCPUs (AMD EPYC).", "Together these used 16 vCPU-minutes.", "Of these, the runs added for a study of the band edges with spin–orbit coupling (methods run: r²SCAN, r²SCAN+SOC) used 10 vCPU-minutes.", "A calculation may also rest on runs that weren't added for it."]}}